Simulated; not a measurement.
{"series": "A free film of non-polar orthorhombic (Pbcn) Hf0.5Zr0.5O2 with (011) faces, 8 layers of cations thick, at its crystal's own lattice, with both faces ended alike", "what_changes": "the ending", "about": "These values are gathered from the members' own records, and the series may have further members that aren't given here. A pair of members is compared in the methods that have both. The methods disagree on it if two put it in opposite orders, each by more than any stated margin, and it's otherwise too close to tell if one is within that margin. Signs are counted likewise. A percentage is null where the mean size is within the margin. Agreement between methods doesn't show that they're right.", "quantities": [{"quantity": "the film's gap, in eV", "methods_and_checks": [{"for": ["bare"], "about": "Single points, in VASP unless another code is named, on r²SCAN+rVV10 structures that the learned potential PET-MAD searched, at 0 K with static nuclei. One-shot HSE06 is HSE06's energy and levels on r²SCAN+rVV10's orbitals, without self-consistency. The crystals' ionisation energies in HSE06, one-shot or self-consistent, against 9 from photoemission on oxides and GaN: 7% off on average (our mark is 10%), and 3 are too large in size; the changes between them are 71% off (mark 50%), and 24 of 27 go the right way. This missed our marks. A search with twice the effort, from another seed, found a lower form, by over 0.02 J/m², in 0 of 40 bare films that keep their phase. The largest gain was 0.00 J/m², or 0% of their mean surface energy. The records give the forms so found, but a film with no such start may have missed as much. One-shot gaps are wider than self-consistent ones by 10% in TiO2, 32% in CeO2, and within 5% of them in our other compounds that had both."}, {"for": ["2 × (H2O taken up) on each face", "3 × (H2O taken up) on each face"], "about": "Single points, in VASP unless another code is named, on r²SCAN+rVV10 structures that the learned potential PET-MAD searched, at 0 K with static nuclei. One-shot HSE06 is HSE06's energy and levels on r²SCAN+rVV10's orbitals, without self-consistency. The crystals' ionisation energies in HSE06, one-shot or self-consistent, against 9 from photoemission on oxides and GaN: 7% off on average (our mark is 10%), and 3 are too large in size; the changes between them are 71% off (mark 50%), and 24 of 27 go the right way. This missed our marks. A search with twice the effort, from another seed, found a lower form, by over 0.02 J/m², in 3 of 34 films with an ending or moved ions that keep their phase. The largest gain was 0.09 J/m², or 8% of their mean surface energy. The records give the forms so found, but a film with no such start may have missed as much. With hydrogen on the faces, the levels depend on which of several nearly tied arrangements is lowest. In 33 of our first 94 watered films with several forms, those within 0.1 eV of each other differed by over 0.5 eV in the vacuum's step, and by up to 1.9 eV, or 30% of an ionisation energy. One-shot gaps are wider than self-consistent ones by 10% in TiO2, 32% in CeO2, and within 5% of them in our other compounds that had both."}], "members": [{"member": "bare", "r²SCAN+rVV10": 4.45, "one-shot HSE06": 5.67, "HSE06": 5.54}, {"member": "2 × (H2O taken up) on each face", "note": "A film that we count as having left this phase is 0.22 J/m² lower in r²SCAN+rVV10. Any faces with which it leaves its phase are passed over, so its faces needn't be those that it has at other thicknesses.", "r²SCAN+rVV10": 5.19, "one-shot HSE06": 6.43}, {"member": "3 × (H2O taken up) on each face", "note": "The bare film that its change counts from lies on another cut of the crystal, so that change includes rearranging the film from one cut to the other.", "r²SCAN+rVV10": 4.83, "one-shot HSE06": 6.09}], "agreement": {"margin": 0.05, "all methods": {"on_each_member's_sign": {"agree": 3, "disagree": 0}, "on_each_pair's_order": {"agree": 3, "disagree": 0}}, "one-shot HSE06 against r²SCAN+rVV10": {"on_each_member's_sign": {"agree": 3, "disagree": 0}, "on_each_pair's_order": {"agree": 3, "disagree": 0}, "mean_difference": 1.24, "mean_absolute_difference_as_percent_of_the_mean_size": 25.7, "mean_absolute_difference_in_changes_between_members_as_percent_of_their_mean_size": 5.4}}}, {"quantity": "the crystal's ionisation energy through the film's faces, as their mean, in eV", "methods_and_checks": [{"for": ["bare"], "about": "Single points, in VASP unless another code is named, on r²SCAN+rVV10 structures that the learned potential PET-MAD searched, at 0 K with static nuclei. One-shot HSE06 is HSE06's energy and levels on r²SCAN+rVV10's orbitals, without self-consistency. The crystals' ionisation energies in HSE06, one-shot or self-consistent, against 9 from photoemission on oxides and GaN: 7% off on average (our mark is 10%), and 3 are too large in size; the changes between them are 71% off (mark 50%), and 24 of 27 go the right way. This missed our marks. A search with twice the effort, from another seed, found a lower form, by over 0.02 J/m², in 0 of 40 bare films that keep their phase. The largest gain was 0.00 J/m², or 0% of their mean surface energy. The records give the forms so found, but a film with no such start may have missed as much. One-shot gaps are wider than self-consistent ones by 10% in TiO2, 32% in CeO2, and within 5% of them in our other compounds that had both."}, {"for": ["2 × (H2O taken up) on each face", "3 × (H2O taken up) on each face"], "about": "Single points, in VASP unless another code is named, on r²SCAN+rVV10 structures that the learned potential PET-MAD searched, at 0 K with static nuclei. One-shot HSE06 is HSE06's energy and levels on r²SCAN+rVV10's orbitals, without self-consistency. The crystals' ionisation energies in HSE06, one-shot or self-consistent, against 9 from photoemission on oxides and GaN: 7% off on average (our mark is 10%), and 3 are too large in size; the changes between them are 71% off (mark 50%), and 24 of 27 go the right way. This missed our marks. A search with twice the effort, from another seed, found a lower form, by over 0.02 J/m², in 3 of 34 films with an ending or moved ions that keep their phase. The largest gain was 0.09 J/m², or 8% of their mean surface energy. The records give the forms so found, but a film with no such start may have missed as much. With hydrogen on the faces, the levels depend on which of several nearly tied arrangements is lowest. In 33 of our first 94 watered films with several forms, those within 0.1 eV of each other differed by over 0.5 eV in the vacuum's step, and by up to 1.9 eV, or 30% of an ionisation energy. One-shot gaps are wider than self-consistent ones by 10% in TiO2, 32% in CeO2, and within 5% of them in our other compounds that had both."}], "members": [{"member": "bare", "r²SCAN+rVV10": 7.86, "one-shot HSE06": 8.61, "HSE06": 8.63}, {"member": "2 × (H2O taken up) on each face", "note": "A film that we count as having left this phase is 0.22 J/m² lower in r²SCAN+rVV10. Any faces with which it leaves its phase are passed over, so its faces needn't be those that it has at other thicknesses.", "r²SCAN+rVV10": 7.28, "one-shot HSE06": 8.04}, {"member": "3 × (H2O taken up) on each face", "note": "The bare film that its change counts from lies on another cut of the crystal, so that change includes rearranging the film from one cut to the other.", "r²SCAN+rVV10": 7.42, "one-shot HSE06": 8.18}], "agreement": {"margin": 0.05, "all methods": {"on_each_member's_sign": {"agree": 3, "disagree": 0}, "on_each_pair's_order": {"agree": 3, "disagree": 0}}, "one-shot HSE06 against r²SCAN+rVV10": {"on_each_member's_sign": {"agree": 3, "disagree": 0}, "on_each_pair's_order": {"agree": 3, "disagree": 0}, "mean_difference": 0.757, "mean_absolute_difference_as_percent_of_the_mean_size": 10.1, "mean_absolute_difference_in_changes_between_members_as_percent_of_their_mean_size": 1.7}}}, {"quantity": "the mean surface stress, in N/m", "methods_and_checks": [{"for": ["bare"], "about": "Single points, in VASP unless another code is named, on r²SCAN+rVV10 structures that the learned potential PET-MAD searched, at 0 K with static nuclei. One-shot HSE06 is HSE06's energy and levels on r²SCAN+rVV10's orbitals, without self-consistency. It hasn't been checked against measurements. A search with twice the effort, from another seed, found a lower form, by over 0.02 J/m², in 0 of 40 bare films that keep their phase. The largest gain was 0.00 J/m², or 0% of their mean surface energy. The records give the forms so found, but a film with no such start may have missed as much."}, {"for": ["2 × (H2O taken up) on each face", "3 × (H2O taken up) on each face"], "about": "Single points, in VASP unless another code is named, on r²SCAN+rVV10 structures that the learned potential PET-MAD searched, at 0 K with static nuclei. One-shot HSE06 is HSE06's energy and levels on r²SCAN+rVV10's orbitals, without self-consistency. It hasn't been checked against measurements. A search with twice the effort, from another seed, found a lower form, by over 0.02 J/m², in 3 of 34 films with an ending or moved ions that keep their phase. The largest gain was 0.09 J/m², or 8% of their mean surface energy. The records give the forms so found, but a film with no such start may have missed as much."}], "members": [{"member": "bare", "r²SCAN+rVV10": -1.58}, {"member": "2 × (H2O taken up) on each face", "note": "A film that we count as having left this phase is 0.22 J/m² lower in r²SCAN+rVV10. Any faces with which it leaves its phase are passed over, so its faces needn't be those that it has at other thicknesses.", "r²SCAN+rVV10": 0.22}, {"member": "3 × (H2O taken up) on each face", "note": "The bare film that its change counts from lies on another cut of the crystal, so that change includes rearranging the film from one cut to the other.", "r²SCAN+rVV10": 0.77}]}, {"quantity": "the mean surface energy of its two faces, against free H2O at 0 K, in J/m²", "methods_and_checks": ["Single points, in VASP unless another code is named, on r²SCAN+rVV10 structures that the learned potential PET-MAD searched, at 0 K with static nuclei. One-shot HSE06 is HSE06's energy and levels on r²SCAN+rVV10's orbitals, without self-consistency. r²SCAN+rVV10's adsorption energies of water, with no vibrations, against 10 heats measured on oxides' powders: 39% off on average (our mark is 25%), and 10 are too large in size; the changes between them are 59% off (mark 50%), and 26 of 33 go the right way. This missed our marks. r²SCAN+rVV10's adsorption energies of water and ammonia, with no vibrations, against 6 from thermal desorption off single faces of TiO2 and MgO: 24% off on average (our mark is 25%), and 5 are too large in size; the changes between them are 40% off (mark 50%), and 6 of 6 go the right way. This met our marks. r²SCAN+rVV10's surface energies with water, against 7 measured on powders: 62% off on average (our mark is 25%), and 0 are too large in size; the changes between them are 92% off (mark 50%), and 13 of 17 go the right way. This missed our marks. A search with twice the effort, from another seed, found a lower form, by over 0.02 J/m², in 3 of 34 films with an ending or moved ions that keep their phase. The largest gain was 0.09 J/m², or 8% of their mean surface energy. The records give the forms so found, but a film with no such start may have missed as much."], "members": [{"member": "2 × (H2O taken up) on each face", "note": "A film that we count as having left this phase is 0.22 J/m² lower in r²SCAN+rVV10. Any faces with which it leaves its phase are passed over, so its faces needn't be those that it has at other thicknesses.", "r²SCAN+rVV10": 0.439, "r²SCAN": 0.347, "PBEsol": 0.305, "LDA": 0.208, "one-shot HSE06": 0.372}, {"member": "3 × (H2O taken up) on each face", "note": "The bare film that its change counts from lies on another cut of the crystal, so that change includes rearranging the film from one cut to the other.", "r²SCAN+rVV10": -0.158, "r²SCAN": -0.197, "PBEsol": -0.26, "LDA": -0.54, "one-shot HSE06": -0.089}], "agreement": {"margin": 0.02, "all methods": {"on_each_member's_sign": {"agree": 2, "disagree": 0}, "on_each_pair's_order": {"agree": 1, "disagree": 0}}, "r²SCAN against r²SCAN+rVV10": {"on_each_member's_sign": {"agree": 2, "disagree": 0}, "on_each_pair's_order": {"agree": 1, "disagree": 0}, "mean_difference": -0.0655, "mean_absolute_difference_as_percent_of_the_mean_size": 21.9, "mean_absolute_difference_in_changes_between_members_as_percent_of_their_mean_size": 8.9}, "PBEsol against r²SCAN+rVV10": {"on_each_member's_sign": {"agree": 2, "disagree": 0}, "on_each_pair's_order": {"agree": 1, "disagree": 0}, "mean_difference": -0.118, "mean_absolute_difference_as_percent_of_the_mean_size": 39.5, "mean_absolute_difference_in_changes_between_members_as_percent_of_their_mean_size": 5.4}, "LDA against r²SCAN+rVV10": {"on_each_member's_sign": {"agree": 2, "disagree": 0}, "on_each_pair's_order": {"agree": 1, "disagree": 0}, "mean_difference": -0.306, "mean_absolute_difference_as_percent_of_the_mean_size": 102.7, "mean_absolute_difference_in_changes_between_members_as_percent_of_their_mean_size": 25.3}, "one-shot HSE06 against r²SCAN+rVV10": {"on_each_member's_sign": {"agree": 2, "disagree": 0}, "on_each_pair's_order": {"agree": 1, "disagree": 0}, "mean_difference": 0.001, "mean_absolute_difference_as_percent_of_the_mean_size": 22.8, "mean_absolute_difference_in_changes_between_members_as_percent_of_their_mean_size": 22.8}}}, {"quantity": "the film's energy over the compound's usual crystal, against free H2O at 0 K, in meV per cation", "methods_and_checks": ["Single points, in VASP unless another code is named, on r²SCAN+rVV10 structures that the learned potential PET-MAD searched, at 0 K with static nuclei. One-shot HSE06 is HSE06's energy and levels on r²SCAN+rVV10's orbitals, without self-consistency. r²SCAN+rVV10's adsorption energies of water, with no vibrations, against 10 heats measured on oxides' powders: 39% off on average (our mark is 25%), and 10 are too large in size; the changes between them are 59% off (mark 50%), and 26 of 33 go the right way. This missed our marks. r²SCAN+rVV10's adsorption energies of water and ammonia, with no vibrations, against 6 from thermal desorption off single faces of TiO2 and MgO: 24% off on average (our mark is 25%), and 5 are too large in size; the changes between them are 40% off (mark 50%), and 6 of 6 go the right way. This met our marks. r²SCAN+rVV10's surface energies with water, against 7 measured on powders: 62% off on average (our mark is 25%), and 0 are too large in size; the changes between them are 92% off (mark 50%), and 13 of 17 go the right way. This missed our marks. A search with twice the effort, from another seed, found a lower form, by over 0.02 J/m², in 3 of 34 films with an ending or moved ions that keep their phase. The largest gain was 0.09 J/m², or 8% of their mean surface energy. The records give the forms so found, but a film with no such start may have missed as much."], "members": [{"member": "2 × (H2O taken up) on each face", "note": "A film that we count as having left this phase is 0.22 J/m² lower in r²SCAN+rVV10. Any faces with which it leaves its phase are passed over, so its faces needn't be those that it has at other thicknesses.", "r²SCAN+rVV10": 262.8, "r²SCAN": 210.8, "PBEsol": 237.0, "LDA": 256.3, "one-shot HSE06": 193.1}, {"member": "3 × (H2O taken up) on each face", "note": "The bare film that its change counts from lies on another cut of the crystal, so that change includes rearranging the film from one cut to the other.", "r²SCAN+rVV10": 84.8, "r²SCAN": 48.8, "PBEsol": 68.6, "LDA": 33.4, "one-shot HSE06": 55.5}], "agreement": {"margin": 3.0, "all methods": {"on_each_member's_sign": {"agree": 2, "disagree": 0}, "on_each_pair's_order": {"agree": 1, "disagree": 0}}, "r²SCAN against r²SCAN+rVV10": {"on_each_member's_sign": {"agree": 2, "disagree": 0}, "on_each_pair's_order": {"agree": 1, "disagree": 0}, "mean_difference": -44.0, "mean_absolute_difference_as_percent_of_the_mean_size": 25.3, "mean_absolute_difference_in_changes_between_members_as_percent_of_their_mean_size": 9.0}, "PBEsol against r²SCAN+rVV10": {"on_each_member's_sign": {"agree": 2, "disagree": 0}, "on_each_pair's_order": {"agree": 1, "disagree": 0}, "mean_difference": -21.0, "mean_absolute_difference_as_percent_of_the_mean_size": 12.1, "mean_absolute_difference_in_changes_between_members_as_percent_of_their_mean_size": 5.4}, "LDA against r²SCAN+rVV10": {"on_each_member's_sign": {"agree": 2, "disagree": 0}, "on_each_pair's_order": {"agree": 1, "disagree": 0}, "mean_difference": -28.9, "mean_absolute_difference_as_percent_of_the_mean_size": 16.7, "mean_absolute_difference_in_changes_between_members_as_percent_of_their_mean_size": 25.2}, "one-shot HSE06 against r²SCAN+rVV10": {"on_each_member's_sign": {"agree": 2, "disagree": 0}, "on_each_pair's_order": {"agree": 1, "disagree": 0}, "mean_difference": -49.5, "mean_absolute_difference_as_percent_of_the_mean_size": 28.5, "mean_absolute_difference_in_changes_between_members_as_percent_of_their_mean_size": 22.7}}}, {"quantity": "the energy of the change from the bare film, against free H2O at 0 K, in eV for each (H2O taken up)", "methods_and_checks": ["Single points, in VASP unless another code is named, on r²SCAN+rVV10 structures that the learned potential PET-MAD searched, at 0 K with static nuclei. One-shot HSE06 is HSE06's energy and levels on r²SCAN+rVV10's orbitals, without self-consistency. r²SCAN+rVV10's adsorption energies of water, with no vibrations, against 10 heats measured on oxides' powders: 39% off on average (our mark is 25%), and 10 are too large in size; the changes between them are 59% off (mark 50%), and 26 of 33 go the right way. This missed our marks. r²SCAN+rVV10's adsorption energies of water and ammonia, with no vibrations, against 6 from thermal desorption off single faces of TiO2 and MgO: 24% off on average (our mark is 25%), and 5 are too large in size; the changes between them are 40% off (mark 50%), and 6 of 6 go the right way. This met our marks. r²SCAN+rVV10's surface energies with water, against 7 measured on powders: 62% off on average (our mark is 25%), and 0 are too large in size; the changes between them are 92% off (mark 50%), and 13 of 17 go the right way. This missed our marks. A search with twice the effort, from another seed, found a lower form, by over 0.02 J/m², in 3 of 34 films with an ending or moved ions that keep their phase. The largest gain was 0.09 J/m², or 8% of their mean surface energy. The records give the forms so found, but a film with no such start may have missed as much."], "members": [{"member": "2 × (H2O taken up) on each face", "note": "A film that we count as having left this phase is 0.22 J/m² lower in r²SCAN+rVV10. Any faces with which it leaves its phase are passed over, so its faces needn't be those that it has at other thicknesses.", "r²SCAN+rVV10": -1.793, "r²SCAN": -1.653, "PBEsol": -1.525, "LDA": -1.866, "one-shot HSE06": -1.467}, {"member": "3 × (H2O taken up) on each face", "note": "The bare film that its change counts from lies on another cut of the crystal, so that change includes rearranging the film from one cut to the other.", "r²SCAN+rVV10": -1.67, "r²SCAN": -1.534, "PBEsol": -1.466, "LDA": -1.838, "one-shot HSE06": -1.345}], "agreement": {"margin": 0.03, "all methods": {"on_each_member's_sign": {"agree": 2, "disagree": 0}, "on_each_pair's_order": {"agree": 0, "disagree": 0, "too_close_to_tell": 1}}, "r²SCAN against r²SCAN+rVV10": {"on_each_member's_sign": {"agree": 2, "disagree": 0}, "on_each_pair's_order": {"agree": 1, "disagree": 0}, "mean_difference": 0.138, "mean_absolute_difference_as_percent_of_the_mean_size": 8.0, "mean_absolute_difference_in_changes_between_members_as_percent_of_their_mean_size": 3.3}, "PBEsol against r²SCAN+rVV10": {"on_each_member's_sign": {"agree": 2, "disagree": 0}, "on_each_pair's_order": {"agree": 1, "disagree": 0}, "mean_difference": 0.236, "mean_absolute_difference_as_percent_of_the_mean_size": 13.6, "mean_absolute_difference_in_changes_between_members_as_percent_of_their_mean_size": 52.0}, "LDA against r²SCAN+rVV10": {"on_each_member's_sign": {"agree": 2, "disagree": 0}, "on_each_pair's_order": {"agree": 0, "disagree": 0, "too_close_to_tell": 1}, "mean_difference": -0.121, "mean_absolute_difference_as_percent_of_the_mean_size": 7.0, "mean_absolute_difference_in_changes_between_members_as_percent_of_their_mean_size": 77.2}, "one-shot HSE06 against r²SCAN+rVV10": {"on_each_member's_sign": {"agree": 2, "disagree": 0}, "on_each_pair's_order": {"agree": 1, "disagree": 0}, "mean_difference": 0.325, "mean_absolute_difference_as_percent_of_the_mean_size": 18.8, "mean_absolute_difference_in_changes_between_members_as_percent_of_their_mean_size": 0.8}}}]}